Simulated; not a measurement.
{"material": "amorphous Ti₀.₇Sm₀.₃O₁.₈₅ on 4H-SiC", "family": "amorphous insulators on GaN and silicon carbide", "design": {"channel": "4H-SiC", "host": "Ti", "guest": "Sm", "share": 0.3, "nitrogen": 0}, "what": "one periodic stack of amorphous Ti₀.₇Sm₀.₃O₁.₈₅ and 4H-SiC(0001), with two interfaces", "formula": "Sm10Ti23C120H24O73Si120", "method": "Quenched from the melt with the learned potential PET-MAD, and partly relaxed in r²SCAN (our DFT code) with the channel's inner planes held. The barriers use this stack's line-up, HSE06 edges for the channel, and dielectric-dependent PBE0 edges for the vibrating glass. The channel is two mirrored halves, whose backs are capped with hydrogen and face each other across a gap.", "check_against_measurements": {"summary": "Barriers for holes were compared with 18 photoemission values from three groups, mostly of simple oxides on GaN. A change of insulator within one group's values was 0.63 eV off, against 1.03 eV for predicting no change, but among the metal oxides alone it was hardly better than predicting no change. Barriers for electrons failed the same check (1.6 eV off, no better than no change), and oxynitrides, the interface's own dipole and the other properties are unchecked.", "properties": {"barrier for holes": {"bar": "missed, with an error in a change of 0.63 eV, where 0.5 was allowed and predicting no change gives 1.03", "least_change_taken_as_resolved": "0.65 eV"}}, "failed": {"barrier for electrons": "an error in a change of 1.63 eV, against a bar of 0.50 and 1.60 for predicting no change"}}, "known_limit": "Against 12 measured cases on GaN and SiC, ten of this method's conduction edges were within about 0.8 eV, as often high as low. MgO's was about 3 eV too low, and that of an oxide of Al and Ti 1.5 eV too high. So a change in the barrier for electrons between insulators was no better than predicting none. Where our DFT code holds a lanthanide's 4f shell in the core, it uses pslibrary's PAW files with an added f projector. That projector was set by agreement with VASP, so a repeat in VASP isn't wholly independent.", "caveats": ["The learned potential treated Sm as Y. DFT has Sm with its 4f shell in the core, so the edges leave out any 4f levels.", "By our own rule, a cell is partly crystallised if its cations' strongest Bragg peak is over half a perfect crystal's. Glassy ones have 0.15 to 0.4 of it, and some lie between.", "The hybrid's gaps of these glasses can miss those of real films by about 2 eV either way. Silica's is 9.9 eV against a measured 8.9 (Afanas'ev and Stesmans, 2000), and MgO's barriers on GaN are 2.3 eV for holes and 0.1 for electrons, against a measured 1.2 and 2.8 (Supardan and colleagues, 2019)."], "quench_ps": 13.8, "partly_crystallised": false, "strongest_bragg_peak_of_the_cations": 0.251, "barriers_ev": {"electrons": -0.37, "holes": 2.034}, "r2scan_gap_at_one_k_point_ev": 1.756, "largest_force_left_ev_angstrom": 0.082, "structure_from_learned_potential": {"lattice_angstrom": [[9.228, 5.328, 0.0], [-9.228, 5.328, 0.0], [0.0, 0.0, 43.276]], "sites_fractional": [["Si", 0.9954, 0.5007, 0.6312], ["Si", 0.1699, 0.8347, 0.6339], ["Si", 0.0009, 0.0017, 0.6326], ["Si", 0.1673, 0.3316, 0.6322], ["Si", 0.3286, 0.6634, 0.6331], ["Si", 0.3338, 0.1704, 0.6326], ["Si", 0.505, 0.5094, 0.6372], ["Si", 0.6675, 0.8386, 0.6341], ["Si", 0.4977, 0.9985, 0.6334], ["Si", 0.6647, 0.333, 0.6325], ["Si", 0.832, 0.6661, 0.6335], ["Si", 0.832, 0.1675, 0.6355], ["C", 0.1649, 0.6667, 0.6181], ["C", 0.3342, 0.0026, 0.6189], ["C", 0.1665, 0.1664, 0.6174], ["C", 0.3343, 0.5003, 0.6197], ["C", 0.4975, 0.8318, 0.619], ["C", 0.5004, 0.3384, 0.6198], ["C", 0.669, 0.6721, 0.6194], ["C", 0.8344, 0.0035, 0.6192], ["C", 0.6653, 0.1653, 0.6195], ["C", 0.8297, 0.5002, 0.6175], ["C", 0.0009, 0.8333, 0.6199], ["C", 0.9988, 0.3329, 0.6193], ["Si", 0.1666, 0.6669, 0.5749], ["Si", 0.3336, 0.0005, 0.5752], ["Si", 0.1666, 0.1665, 0.5746], ["Si", 0.3341, 0.5002, 0.5756], ["Si", 0.4995, 0.8328, 0.5753], ["Si", 0.5001, 0.3349, 0.5757], ["Si", 0.6668, 0.6675, 0.5757], ["Si", 0.8334, 0.0008, 0.5754], ["Si", 0.6664, 0.1661, 0.5754], ["Si", 0.8323, 0.5002, 0.5746], ["Si", 1.0, 0.8331, 0.5755], ["Si", 0.9994, 0.3326, 0.5753], ["C", 0.1667, 0.5, 0.5606], ["C", 0.3333, 0.8333, 0.5606], ["C", 0.1667, 1.0, 0.5606], ["C", 0.3333, 0.3333, 0.5606], ["C", 0.5, 0.6667, 0.5606], ["C", 0.5, 0.1667, 0.5606], ["C", 0.6667, 0.5, 0.5606], ["C", 0.8333, 0.8333, 0.5606], ["C", 0.6667, 1.0, 0.5606], ["C", 0.8333, 0.3333, 0.5606], ["C", 0.0, 0.6667, 0.5606], ["C", 0.0, 0.1667, 0.5606], ["Si", 0.1667, 0.5, 0.5169], ["Si", 0.3333, 0.8333, 0.5169], ["Si", 0.1667, 1.0, 0.5169], ["Si", 0.3333, 0.3333, 0.5169], ["Si", 0.5, 0.6667, 0.5169], ["Si", 0.5, 0.1667, 0.5169], ["Si", 0.6667, 0.5, 0.5169], ["Si", 0.8333, 0.8333, 0.5169], ["Si", 0.6667, 1.0, 0.5169], ["Si", 0.8333, 0.3333, 0.5169], ["Si", 0.0, 0.6667, 0.5169], ["Si", 0.0, 0.1667, 0.5169], ["C", 0.1667, 0.6667, 0.5023], ["C", 0.3333, 0.0, 0.5023], ["C", 0.1667, 0.1667, 0.5023], ["C", 0.3333, 0.5, 0.5023], ["C", 0.5, 0.8333, 0.5023], ["C", 0.5, 0.3333, 0.5023], ["C", 0.6667, 0.6667, 0.5023], ["C", 0.8333, 0.0, 0.5023], ["C", 0.6667, 0.1667, 0.5023], ["C", 0.8333, 0.5, 0.5023], ["C", 0.0, 0.8333, 0.5023], ["C", 0.0, 0.3333, 0.5023], ["Si", 0.1667, 0.6667, 0.4587], ["Si", 0.3333, 0.0, 0.4587], ["Si", 0.1667, 0.1667, 0.4587], ["Si", 0.3333, 0.5, 0.4587], ["Si", 0.5, 0.8333, 0.4587], ["Si", 0.5, 0.3333, 0.4587], ["Si", 0.6667, 0.6667, 0.4587], ["Si", 0.8333, 0.0, 0.4587], ["Si", 0.6667, 0.1667, 0.4587], ["Si", 0.8333, 0.5, 0.4587], ["Si", 0.0, 0.8333, 0.4587], ["Si", 0.0, 0.3333, 0.4587], ["C", 1.0, 0.5, 0.4443], ["C", 0.1667, 0.8333, 0.4443], ["C", 0.0, 0.0, 0.4443], ["C", 0.1667, 0.3333, 0.4443], ["C", 0.3333, 0.6667, 0.4443], ["C", 0.3333, 0.1667, 0.4443], ["C", 0.5, 0.5, 0.4443], ["C", 0.6667, 0.8333, 0.4443], ["C", 0.5, 1.0, 0.4443], ["C", 0.6667, 0.3333, 0.4443], ["C", 0.8333, 0.6667, 0.4443], ["C", 0.8333, 0.1667, 0.4443], ["Si", 1.0, 0.5, 0.4005], ["Si", 0.1667, 0.8333, 0.4005], ["Si", 0.0, 0.0, 0.4005], ["Si", 0.1667, 0.3333, 0.4005], ["Si", 0.3333, 0.6667, 0.4005], ["Si", 0.3333, 0.1667, 0.4005], ["Si", 0.5, 0.5, 0.4005], ["Si", 0.6667, 0.8333, 0.4005], ["Si", 0.5, 1.0, 0.4005], ["Si", 0.6667, 0.3333, 0.4005], ["Si", 0.8333, 0.6667, 0.4005], ["Si", 0.8333, 0.1667, 0.4005], ["C", 0.1667, 0.6667, 0.3859], ["C", 0.3333, 0.0, 0.3859], ["C", 0.1667, 0.1667, 0.3859], ["C", 0.3333, 0.5, 0.3859], ["C", 0.5, 0.8333, 0.3859], ["C", 0.5, 0.3333, 0.3859], ["C", 0.6667, 0.6667, 0.3859], ["C", 0.8333, 0.0, 0.3859], ["C", 0.6667, 0.1667, 0.3859], ["C", 0.8333, 0.5, 0.3859], ["C", 0.0, 0.8333, 0.3859], ["C", 0.0, 0.3333, 0.3859], ["H", 0.1667, 0.6667, 0.3612], ["H", 0.3333, 0.0, 0.3612], ["H", 0.1667, 0.1667, 0.3612], ["H", 0.3333, 0.5, 0.3612], ["H", 0.5, 0.8333, 0.3612], ["H", 0.5, 0.3333, 0.3612], ["H", 0.6667, 0.6667, 0.3612], ["H", 0.8333, 0.0, 0.3612], ["H", 0.6667, 0.1667, 0.3612], ["H", 0.8333, 0.5, 0.3612], ["H", 0.0, 0.8333, 0.3612], ["H", 0.0, 0.3333, 0.3612], ["Si", 0.0035, 0.5011, 0.0021], ["Si", 0.1671, 0.831, 0.9984], ["Si", 0.0019, 0.0028, 0.9996], ["Si", 0.1674, 0.3335, 1.0], ["Si", 0.3308, 0.6661, 0.0], ["Si", 0.3337, 0.1696, 0.9984], ["Si", 0.4992, 0.5055, 0.0005], ["Si", 0.667, 0.8357, 0.0007], ["Si", 0.5022, 0.9999, 0.9997], ["Si", 0.6694, 0.338, 0.9988], ["Si", 0.8287, 0.6674, 0.9997], ["Si", 0.8337, 0.1737, 0.9981], ["C", 0.167, 0.6682, 0.0154], ["C", 0.3341, 0.0011, 0.013], ["C", 0.1675, 0.1665, 0.0146], ["C", 0.3326, 0.5013, 0.0151], ["C", 0.4996, 0.8336, 0.0145], ["C", 0.5019, 0.3372, 0.013], ["C", 0.666, 0.6697, 0.0154], ["C", 0.8343, 0.0052, 0.0131], ["C", 0.6666, 0.1696, 0.0137], ["C", 0.8344, 0.5027, 0.0142], ["C", 0.9995, 0.8335, 0.013], ["C", 0.9995, 0.3325, 0.0149], ["Si", 0.1669, 0.6672, 0.0585], ["Si", 0.3333, 0.0002, 0.0573], ["Si", 0.1669, 0.1664, 0.058], ["Si", 0.3332, 0.5003, 0.0582], ["Si", 0.4997, 0.8331, 0.0581], ["Si", 0.5003, 0.3338, 0.0575], ["Si", 0.6664, 0.6672, 0.0585], ["Si", 0.8338, 0.0015, 0.0576], ["Si", 0.6667, 0.1674, 0.0577], ["Si", 0.8332, 0.5005, 0.058], ["Si", 0.0002, 0.8333, 0.0575], ["Si", 0.9996, 0.3326, 0.0582], ["C", 0.1667, 0.5, 0.0726], ["C", 0.3333, 0.8333, 0.0726], ["C", 0.1667, 1.0, 0.0726], ["C", 0.3333, 0.3333, 0.0726], ["C", 0.5, 0.6667, 0.0726], ["C", 0.5, 0.1667, 0.0726], ["C", 0.6667, 0.5, 0.0726], ["C", 0.8333, 0.8333, 0.0726], ["C", 0.6667, 1.0, 0.0726], ["C", 0.8333, 0.3333, 0.0726], ["C", 0.0, 0.6667, 0.0726], ["C", 0.0, 0.1667, 0.0726], ["Si", 0.1667, 0.5, 0.1164], ["Si", 0.3333, 0.8333, 0.1164], ["Si", 0.1667, 1.0, 0.1164], ["Si", 0.3333, 0.3333, 0.1164], ["Si", 0.5, 0.6667, 0.1164], ["Si", 0.5, 0.1667, 0.1164], ["Si", 0.6667, 0.5, 0.1164], ["Si", 0.8333, 0.8333, 0.1164], ["Si", 0.6667, 1.0, 0.1164], ["Si", 0.8333, 0.3333, 0.1164], ["Si", 0.0, 0.6667, 0.1164], ["Si", 0.0, 0.1667, 0.1164], ["C", 0.1667, 0.6667, 0.1309], ["C", 0.3333, 0.0, 0.1309], ["C", 0.1667, 0.1667, 0.1309], ["C", 0.3333, 0.5, 0.1309], ["C", 0.5, 0.8333, 0.1309], ["C", 0.5, 0.3333, 0.1309], ["C", 0.6667, 0.6667, 0.1309], ["C", 0.8333, 0.0, 0.1309], ["C", 0.6667, 0.1667, 0.1309], ["C", 0.8333, 0.5, 0.1309], ["C", 0.0, 0.8333, 0.1309], ["C", 0.0, 0.3333, 0.1309], ["Si", 0.1667, 0.6667, 0.1746], ["Si", 0.3333, 0.0, 0.1746], ["Si", 0.1667, 0.1667, 0.1746], ["Si", 0.3333, 0.5, 0.1746], ["Si", 0.5, 0.8333, 0.1746], ["Si", 0.5, 0.3333, 0.1746], ["Si", 0.6667, 0.6667, 0.1746], ["Si", 0.8333, 0.0, 0.1746], ["Si", 0.6667, 0.1667, 0.1746], ["Si", 0.8333, 0.5, 0.1746], ["Si", 0.0, 0.8333, 0.1746], ["Si", 0.0, 0.3333, 0.1746], ["C", 1.0, 0.5, 0.189], ["C", 0.1667, 0.8333, 0.189], ["C", 0.0, 0.0, 0.189], ["C", 0.1667, 0.3333, 0.189], ["C", 0.3333, 0.6667, 0.189], ["C", 0.3333, 0.1667, 0.189], ["C", 0.5, 0.5, 0.189], ["C", 0.6667, 0.8333, 0.189], ["C", 0.5, 1.0, 0.189], ["C", 0.6667, 0.3333, 0.189], ["C", 0.8333, 0.6667, 0.189], ["C", 0.8333, 0.1667, 0.189], ["Si", 1.0, 0.5, 0.2327], ["Si", 0.1667, 0.8333, 0.2327], ["Si", 0.0, 0.0, 0.2327], ["Si", 0.1667, 0.3333, 0.2327], ["Si", 0.3333, 0.6667, 0.2327], ["Si", 0.3333, 0.1667, 0.2327], ["Si", 0.5, 0.5, 0.2327], ["Si", 0.6667, 0.8333, 0.2327], ["Si", 0.5, 1.0, 0.2327], ["Si", 0.6667, 0.3333, 0.2327], ["Si", 0.8333, 0.6667, 0.2327], ["Si", 0.8333, 0.1667, 0.2327], ["C", 0.1667, 0.6667, 0.2473], ["C", 0.3333, 0.0, 0.2473], ["C", 0.1667, 0.1667, 0.2473], ["C", 0.3333, 0.5, 0.2473], ["C", 0.5, 0.8333, 0.2473], ["C", 0.5, 0.3333, 0.2473], ["C", 0.6667, 0.6667, 0.2473], ["C", 0.8333, 0.0, 0.2473], ["C", 0.6667, 0.1667, 0.2473], ["C", 0.8333, 0.5, 0.2473], ["C", 0.0, 0.8333, 0.2473], ["C", 0.0, 0.3333, 0.2473], ["H", 0.1667, 0.6667, 0.272], ["H", 0.3333, 0.0, 0.272], ["H", 0.1667, 0.1667, 0.272], ["H", 0.3333, 0.5, 0.272], ["H", 0.5, 0.8333, 0.272], ["H", 0.5, 0.3333, 0.272], ["H", 0.6667, 0.6667, 0.272], ["H", 0.8333, 0.0, 0.272], ["H", 0.6667, 0.1667, 0.272], ["H", 0.8333, 0.5, 0.272], ["H", 0.0, 0.8333, 0.272], ["H", 0.0, 0.3333, 0.272], ["O", 0.7672, 0.6019, 0.8453], ["O", 0.5441, 0.7915, 0.8065], ["O", 0.494, 0.8371, 0.7205], ["O", 0.2714, 0.7867, 0.9051], ["O", 0.153, 0.2037, 0.785], ["O", 0.6929, 0.9929, 0.8542], ["O", 0.3367, 0.1751, 0.9608], ["O", 0.0925, 0.2267, 0.7265], ["O", 0.8915, 0.8065, 0.7325], ["Ti", 0.6535, 0.2061, 0.8671], ["O", 0.8231, 0.0283, 0.9111], ["Ti", 0.8214, 0.4871, 0.8191], ["O", 0.5258, 0.491, 0.8132], ["O", 0.1213, 0.9515, 0.9036], ["O", 0.2298, 0.7981, 0.7319], ["Ti", 0.21, 0.1251, 0.8763], ["Ti", 0.848, 0.3705, 0.9379], ["O", 0.1641, 0.8399, 0.8437], ["Ti", 0.6444, 0.9795, 0.9304], ["O", 0.9756, 0.5602, 0.8503], ["O", 0.9999, 0.0033, 0.9614], ["Sm", 0.4381, 0.8157, 0.8698], ["O", 0.2462, 0.6189, 0.8478], ["O", 0.9924, 0.5597, 0.7946], ["Ti", 0.676, 0.0187, 0.7027], ["Ti", 0.8056, 0.4853, 0.6932], ["O", 0.317, 0.6624, 0.9627], ["Ti", 0.2409, 0.3235, 0.821], ["O", 0.8242, 0.7864, 0.9103], ["Sm", 0.3375, 0.0024, 0.9303], ["Ti", 0.3385, 0.8186, 0.6937], ["O", 0.6367, 0.1504, 0.7266], ["Sm", 0.0641, 0.4036, 0.7033], ["O", 0.7798, 0.2987, 0.8358], ["O", 0.6743, 0.3356, 0.6706], ["Ti", 0.7012, 0.9676, 0.8119], ["O", 0.1737, 0.8205, 0.9609], ["Ti", 0.2446, 0.3542, 0.7561], ["Ti", 0.1782, 0.6325, 0.9324], ["O", 0.9405, 0.9436, 0.8647], ["Ti", 0.6146, 0.1763, 0.7664], ["O", 0.9234, 0.4804, 0.7242], ["O", 0.6946, 0.352, 0.9601], ["Sm", 0.3917, 0.7009, 0.7647], ["O", 0.5018, 0.523, 0.9624], ["Ti", 0.2529, 0.962, 0.7519], ["Ti", 0.6617, 0.6748, 0.9376], ["Sm", 0.6808, 0.7164, 0.7085], ["O", 0.2904, 0.8057, 0.7963], ["O", 0.2439, 0.5119, 0.7353], ["Ti", 0.595, 0.479, 0.7632], ["O", 0.783, 0.6202, 0.7888], ["O", 0.0154, 0.0129, 0.6707], ["O", 0.8206, 0.9026, 0.801], ["O", 0.491, 0.9814, 0.6718], ["O", 0.5238, 0.5394, 0.6736], ["O", 0.4148, 0.0764, 0.7778], ["Ti", 0.9849, 0.0052, 0.9205], ["O", 0.0853, 0.2879, 0.8402], ["O", 0.5138, 0.9949, 0.9614], ["O", 0.7124, 0.1007, 0.7845], ["O", 0.1076, 0.8981, 0.7779], ["O", 0.6162, 0.707, 0.8553], ["Ti", 0.1651, 0.1497, 0.6923], ["O", 0.7, 0.5157, 0.7265], ["Ti", 0.666, 0.6801, 0.812], ["O", 0.7955, 0.6592, 0.9622], ["O", 0.4676, 0.0337, 0.843], ["O", 0.562, 0.5318, 0.9055], ["O", 0.3517, 0.3772, 0.8618], ["Sm", 0.9732, 0.7296, 0.8809], ["O", 0.8292, 0.6518, 0.6719], ["O", 0.5759, 0.8056, 0.9085], ["O", 0.809, 0.2853, 0.8985], ["Sm", 0.9549, 0.6662, 0.7534], ["O", 0.3216, 0.175, 0.6704], ["Sm", 0.3224, 0.3682, 0.9278], ["O", 0.8235, 0.1897, 0.9596], ["O", 0.6747, 0.861, 0.6716], ["O", 0.3615, 0.1858, 0.8993], ["O", 0.7826, 0.9861, 0.7277], ["O", 0.2613, 0.1284, 0.8331], ["Ti", 0.7618, 0.8811, 0.8769], ["O", 0.6672, 0.8354, 0.9622], ["O", 0.113, 0.1886, 0.9029], ["O", 0.5944, 0.334, 0.8674], ["Ti", 0.5509, 0.4859, 0.8639], ["O", 0.8237, 0.1649, 0.6737], ["O", 0.164, 0.3162, 0.6701], ["Ti", 0.1483, 0.6742, 0.8233], ["O", 0.4121, 0.3496, 0.7503], ["O", 0.196, 0.837, 0.671], ["Sm", 0.0372, 0.4118, 0.8736], ["O", 0.9771, 0.4972, 0.6687], ["O", 0.3103, 0.6607, 0.6715], ["Sm", 0.9701, 0.0048, 0.7576], ["O", 0.5791, 0.645, 0.7598], ["O", 0.282, 0.4731, 0.7922], ["O", 0.1738, 0.3313, 0.9634], ["O", 0.5514, 0.0381, 0.9024], ["O", 0.9783, 0.5564, 0.9127], ["O", 0.2022, 0.499, 0.9107], ["Ti", 0.3126, 0.9922, 0.8199], ["O", 0.1941, 0.054, 0.726], ["O", 0.6766, 0.3583, 0.7818], ["O", 0.0092, 0.4928, 0.9641]]}, "structure_after_r2scan": {"lattice_angstrom": [[9.228, 5.328, 0.0], [-9.228, 5.328, 0.0], [0.0, 0.0, 43.276]], "sites_fractional": [["Si", 0.9958, 0.5008, 0.631], ["Si", 0.1702, 0.8333, 0.6337], ["Si", 0.0009, 1.0, 0.6325], ["Si", 0.1685, 0.3296, 0.6317], ["Si", 0.3281, 0.6616, 0.6326], ["Si", 0.3339, 0.1683, 0.6323], ["Si", 0.5041, 0.507, 0.6367], ["Si", 0.6675, 0.8374, 0.6332], ["Si", 0.4978, 0.9973, 0.6329], ["Si", 0.6642, 0.3312, 0.6323], ["Si", 0.8318, 0.6647, 0.6333], ["Si", 0.8323, 0.1661, 0.6349], ["C", 0.1649, 0.6659, 0.618], ["C", 0.3343, 0.0012, 0.6187], ["C", 0.1665, 0.1643, 0.6172], ["C", 0.3342, 0.4989, 0.6194], ["C", 0.497, 0.8303, 0.6189], ["C", 0.5002, 0.3366, 0.6197], ["C", 0.6688, 0.6706, 0.6194], ["C", 0.835, 0.0024, 0.6189], ["C", 0.6655, 0.1642, 0.6193], ["C", 0.8294, 0.4988, 0.6174], ["C", 0.001, 0.8319, 0.6201], ["C", 0.9997, 0.3327, 0.6196], ["Si", 0.1665, 0.6667, 0.5748], ["Si", 0.3336, 0.0002, 0.5751], ["Si", 0.1666, 0.1661, 0.5744], ["Si", 0.3341, 0.5, 0.5755], ["Si", 0.4993, 0.8324, 0.5752], ["Si", 0.5001, 0.3345, 0.5756], ["Si", 0.6669, 0.6672, 0.5756], ["Si", 0.8338, 0.0007, 0.5753], ["Si", 0.6663, 0.1659, 0.5753], ["Si", 0.8322, 0.4999, 0.5745], ["Si", 0.0001, 0.8328, 0.5755], ["Si", 0.9996, 0.3326, 0.5753], ["C", 0.1667, 0.5, 0.5606], ["C", 0.3333, 0.8333, 0.5606], ["C", 0.1667, 1.0, 0.5606], ["C", 0.3333, 0.3333, 0.5606], ["C", 0.5, 0.6667, 0.5606], ["C", 0.5, 0.1667, 0.5606], ["C", 0.6667, 0.5, 0.5606], ["C", 0.8333, 0.8333, 0.5606], ["C", 0.6667, 1.0, 0.5606], ["C", 0.8333, 0.3333, 0.5606], ["C", 0.0, 0.6667, 0.5606], ["C", 0.0, 0.1667, 0.5606], ["Si", 0.1667, 0.5, 0.5169], ["Si", 0.3333, 0.8333, 0.5169], ["Si", 0.1667, 1.0, 0.5169], ["Si", 0.3333, 0.3333, 0.5169], ["Si", 0.5, 0.6667, 0.5169], ["Si", 0.5, 0.1667, 0.5169], ["Si", 0.6667, 0.5, 0.5169], ["Si", 0.8333, 0.8333, 0.5169], ["Si", 0.6667, 1.0, 0.5169], ["Si", 0.8333, 0.3333, 0.5169], ["Si", 0.0, 0.6667, 0.5169], ["Si", 0.0, 0.1667, 0.5169], ["C", 0.1667, 0.6667, 0.5023], ["C", 0.3333, 0.0, 0.5023], ["C", 0.1667, 0.1667, 0.5023], ["C", 0.3333, 0.5, 0.5023], ["C", 0.5, 0.8333, 0.5023], ["C", 0.5, 0.3333, 0.5023], ["C", 0.6667, 0.6667, 0.5023], ["C", 0.8333, 0.0, 0.5023], ["C", 0.6667, 0.1667, 0.5023], ["C", 0.8333, 0.5, 0.5023], ["C", 0.0, 0.8333, 0.5023], ["C", 0.0, 0.3333, 0.5023], ["Si", 0.1667, 0.6667, 0.4587], ["Si", 0.3333, 0.0, 0.4587], ["Si", 0.1667, 0.1667, 0.4587], ["Si", 0.3333, 0.5, 0.4587], ["Si", 0.5, 0.8333, 0.4587], ["Si", 0.5, 0.3333, 0.4587], ["Si", 0.6667, 0.6667, 0.4587], ["Si", 0.8333, 0.0, 0.4587], ["Si", 0.6667, 0.1667, 0.4587], ["Si", 0.8333, 0.5, 0.4587], ["Si", 0.0, 0.8333, 0.4587], ["Si", 0.0, 0.3333, 0.4587], ["C", 1.0, 0.5, 0.4443], ["C", 0.1667, 0.8333, 0.4443], ["C", 0.0, 0.0, 0.4443], ["C", 0.1667, 0.3333, 0.4443], ["C", 0.3333, 0.6667, 0.4443], ["C", 0.3333, 0.1667, 0.4443], ["C", 0.5, 0.5, 0.4443], ["C", 0.6667, 0.8333, 0.4443], ["C", 0.5, 1.0, 0.4443], ["C", 0.6667, 0.3333, 0.4443], ["C", 0.8333, 0.6667, 0.4443], ["C", 0.8333, 0.1667, 0.4443], ["Si", 1.0, 0.5, 0.4005], ["Si", 0.1667, 0.8333, 0.4005], ["Si", 0.0, 0.0, 0.4005], ["Si", 0.1667, 0.3333, 0.4005], ["Si", 0.3333, 0.6667, 0.4005], ["Si", 0.3333, 0.1667, 0.4005], ["Si", 0.5, 0.5, 0.4005], ["Si", 0.6667, 0.8333, 0.4005], ["Si", 0.5, 1.0, 0.4005], ["Si", 0.6667, 0.3333, 0.4005], ["Si", 0.8333, 0.6667, 0.4005], ["Si", 0.8333, 0.1667, 0.4005], ["C", 0.1667, 0.6667, 0.3859], ["C", 0.3333, 0.0, 0.3859], ["C", 0.1667, 0.1667, 0.3859], ["C", 0.3333, 0.5, 0.3859], ["C", 0.5, 0.8333, 0.3859], ["C", 0.5, 0.3333, 0.3859], ["C", 0.6667, 0.6667, 0.3859], ["C", 0.8333, 0.0, 0.3859], ["C", 0.6667, 0.1667, 0.3859], ["C", 0.8333, 0.5, 0.3859], ["C", 0.0, 0.8333, 0.3859], ["C", 0.0, 0.3333, 0.3859], ["H", 0.1667, 0.6667, 0.3612], ["H", 0.3333, 0.0, 0.3612], ["H", 0.1667, 0.1667, 0.3612], ["H", 0.3333, 0.5, 0.3612], ["H", 0.5, 0.8333, 0.3612], ["H", 0.5, 0.3333, 0.3612], ["H", 0.6667, 0.6667, 0.3612], ["H", 0.8333, 0.0, 0.3612], ["H", 0.6667, 0.1667, 0.3612], ["H", 0.8333, 0.5, 0.3612], ["H", 0.0, 0.8333, 0.3612], ["H", 0.0, 0.3333, 0.3612], ["Si", 0.0026, 0.4986, 0.0024], ["Si", 0.1651, 0.8285, 0.9984], ["Si", 0.0013, 0.0007, 0.0009], ["Si", 0.1668, 0.3317, 0.0], ["Si", 0.3302, 0.6642, 0.0003], ["Si", 0.3334, 0.1677, 0.9986], ["Si", 0.4988, 0.5033, 0.001], ["Si", 0.6663, 0.8331, 0.0013], ["Si", 0.502, 0.9976, 0.9998], ["Si", 0.6691, 0.3351, 0.9994], ["Si", 0.8289, 0.6653, 0.0002], ["Si", 0.834, 0.1705, 0.9994], ["C", 0.1663, 0.6663, 0.0154], ["C", 0.3338, 0.9991, 0.0128], ["C", 0.1677, 0.1653, 0.0148], ["C", 0.3322, 0.4996, 0.0151], ["C", 0.4992, 0.8315, 0.0146], ["C", 0.5015, 0.3351, 0.0132], ["C", 0.6659, 0.6676, 0.0156], ["C", 0.8335, 0.0023, 0.0137], ["C", 0.6661, 0.1671, 0.014], ["C", 0.8341, 0.5008, 0.0143], ["C", 0.999, 0.8316, 0.0135], ["C", 0.9998, 0.331, 0.0153], ["Si", 0.1667, 0.6668, 0.0584], ["Si", 0.3332, 0.9997, 0.0573], ["Si", 0.167, 0.1663, 0.0581], ["Si", 0.333, 0.5, 0.0583], ["Si", 0.4995, 0.8326, 0.0582], ["Si", 0.5002, 0.3334, 0.0576], ["Si", 0.6663, 0.6668, 0.0587], ["Si", 0.8334, 0.0009, 0.058], ["Si", 0.6665, 0.1669, 0.0579], ["Si", 0.8332, 0.5002, 0.0582], ["Si", 0.0, 0.8327, 0.0577], ["Si", 0.9999, 0.3323, 0.0584], ["C", 0.1667, 0.5, 0.0726], ["C", 0.3333, 0.8333, 0.0726], ["C", 0.1667, 1.0, 0.0726], ["C", 0.3333, 0.3333, 0.0726], ["C", 0.5, 0.6667, 0.0726], ["C", 0.5, 0.1667, 0.0726], ["C", 0.6667, 0.5, 0.0726], ["C", 0.8333, 0.8333, 0.0726], ["C", 0.6667, 1.0, 0.0726], ["C", 0.8333, 0.3333, 0.0726], ["C", 0.0, 0.6667, 0.0726], ["C", 0.0, 0.1667, 0.0726], ["Si", 0.1667, 0.5, 0.1164], ["Si", 0.3333, 0.8333, 0.1164], ["Si", 0.1667, 1.0, 0.1164], ["Si", 0.3333, 0.3333, 0.1164], ["Si", 0.5, 0.6667, 0.1164], ["Si", 0.5, 0.1667, 0.1164], ["Si", 0.6667, 0.5, 0.1164], ["Si", 0.8333, 0.8333, 0.1164], ["Si", 0.6667, 1.0, 0.1164], ["Si", 0.8333, 0.3333, 0.1164], ["Si", 0.0, 0.6667, 0.1164], ["Si", 0.0, 0.1667, 0.1164], ["C", 0.1667, 0.6667, 0.1309], ["C", 0.3333, 0.0, 0.1309], ["C", 0.1667, 0.1667, 0.1309], ["C", 0.3333, 0.5, 0.1309], ["C", 0.5, 0.8333, 0.1309], ["C", 0.5, 0.3333, 0.1309], ["C", 0.6667, 0.6667, 0.1309], ["C", 0.8333, 0.0, 0.1309], ["C", 0.6667, 0.1667, 0.1309], ["C", 0.8333, 0.5, 0.1309], ["C", 0.0, 0.8333, 0.1309], ["C", 0.0, 0.3333, 0.1309], ["Si", 0.1667, 0.6667, 0.1746], ["Si", 0.3333, 0.0, 0.1746], ["Si", 0.1667, 0.1667, 0.1746], ["Si", 0.3333, 0.5, 0.1746], ["Si", 0.5, 0.8333, 0.1746], ["Si", 0.5, 0.3333, 0.1746], ["Si", 0.6667, 0.6667, 0.1746], ["Si", 0.8333, 0.0, 0.1746], ["Si", 0.6667, 0.1667, 0.1746], ["Si", 0.8333, 0.5, 0.1746], ["Si", 0.0, 0.8333, 0.1746], ["Si", 0.0, 0.3333, 0.1746], ["C", 1.0, 0.5, 0.189], ["C", 0.1667, 0.8333, 0.189], ["C", 0.0, 0.0, 0.189], ["C", 0.1667, 0.3333, 0.189], ["C", 0.3333, 0.6667, 0.189], ["C", 0.3333, 0.1667, 0.189], ["C", 0.5, 0.5, 0.189], ["C", 0.6667, 0.8333, 0.189], ["C", 0.5, 1.0, 0.189], ["C", 0.6667, 0.3333, 0.189], ["C", 0.8333, 0.6667, 0.189], ["C", 0.8333, 0.1667, 0.189], ["Si", 1.0, 0.5, 0.2327], ["Si", 0.1667, 0.8333, 0.2327], ["Si", 0.0, 0.0, 0.2327], ["Si", 0.1667, 0.3333, 0.2327], ["Si", 0.3333, 0.6667, 0.2327], ["Si", 0.3333, 0.1667, 0.2327], ["Si", 0.5, 0.5, 0.2327], ["Si", 0.6667, 0.8333, 0.2327], ["Si", 0.5, 1.0, 0.2327], ["Si", 0.6667, 0.3333, 0.2327], ["Si", 0.8333, 0.6667, 0.2327], ["Si", 0.8333, 0.1667, 0.2327], ["C", 0.1667, 0.6667, 0.2473], ["C", 0.3333, 0.0, 0.2473], ["C", 0.1667, 0.1667, 0.2473], ["C", 0.3333, 0.5, 0.2473], ["C", 0.5, 0.8333, 0.2473], ["C", 0.5, 0.3333, 0.2473], ["C", 0.6667, 0.6667, 0.2473], ["C", 0.8333, 0.0, 0.2473], ["C", 0.6667, 0.1667, 0.2473], ["C", 0.8333, 0.5, 0.2473], ["C", 0.0, 0.8333, 0.2473], ["C", 0.0, 0.3333, 0.2473], ["H", 0.1667, 0.6667, 0.272], ["H", 0.3333, 0.0, 0.272], ["H", 0.1667, 0.1667, 0.272], ["H", 0.3333, 0.5, 0.272], ["H", 0.5, 0.8333, 0.272], ["H", 0.5, 0.3333, 0.272], ["H", 0.6667, 0.6667, 0.272], ["H", 0.8333, 0.0, 0.272], ["H", 0.6667, 0.1667, 0.272], ["H", 0.8333, 0.5, 0.272], ["H", 0.0, 0.8333, 0.272], ["H", 0.0, 0.3333, 0.272], ["O", 0.769, 0.5778, 0.8466], ["O", 0.5404, 0.7815, 0.8097], ["O", 0.4978, 0.8305, 0.7189], ["O", 0.2478, 0.7662, 0.904], ["O", 0.1723, 0.1972, 0.785], ["O", 0.6967, 0.9854, 0.8553], ["O", 0.3374, 0.1741, 0.9608], ["O", 0.0994, 0.2236, 0.7271], ["O", 0.8996, 0.8038, 0.7328], ["Ti", 0.6461, 0.1826, 0.8679], ["O", 0.8127, 0.0148, 0.9116], ["Ti", 0.8206, 0.4655, 0.8201], ["O", 0.5298, 0.4747, 0.8128], ["O", 0.1067, 0.9434, 0.9046], ["O", 0.2395, 0.7983, 0.7326], ["Ti", 0.1717, 0.1056, 0.8733], ["Ti", 0.8421, 0.3506, 0.9392], ["O", 0.1602, 0.8191, 0.8446], ["Ti", 0.6336, 0.9589, 0.9308], ["O", 0.9726, 0.5325, 0.8509], ["O", 0.9993, 0.9996, 0.9628], ["Sm", 0.4309, 0.7899, 0.8687], ["O", 0.2362, 0.5852, 0.8472], ["O", 0.9909, 0.537, 0.7954], ["Ti", 0.6792, 0.0145, 0.7008], ["Ti", 0.8076, 0.481, 0.6923], ["O", 0.3174, 0.6618, 0.9628], ["Ti", 0.2679, 0.3166, 0.8213], ["O", 0.8248, 0.7839, 0.9106], ["Sm", 0.3307, 0.9956, 0.929], ["Ti", 0.3412, 0.8174, 0.693], ["O", 0.6339, 0.1396, 0.7267], ["Sm", 0.0719, 0.4039, 0.7028], ["O", 0.7701, 0.2762, 0.8355], ["O", 0.673, 0.3326, 0.6705], ["Ti", 0.6996, 0.9562, 0.8131], ["O", 0.1666, 0.8154, 0.961], ["Ti", 0.2528, 0.3483, 0.7567], ["Ti", 0.1751, 0.616, 0.9327], ["O", 0.945, 0.9441, 0.8638], ["Ti", 0.6196, 0.1645, 0.7664], ["O", 0.916, 0.4643, 0.7241], ["O", 0.6929, 0.3439, 0.9607], ["Sm", 0.397, 0.7021, 0.7649], ["O", 0.5032, 0.5209, 0.9629], ["Ti", 0.2609, 0.9646, 0.7518], ["Ti", 0.661, 0.6662, 0.9384], ["Sm", 0.6806, 0.713, 0.7083], ["O", 0.2852, 0.7868, 0.7986], ["O", 0.2496, 0.5073, 0.7368], ["Ti", 0.6041, 0.4704, 0.7635], ["O", 0.789, 0.6107, 0.79], ["O", 0.0152, 0.01, 0.6708], ["O", 0.8167, 0.8882, 0.8025], ["O", 0.4923, 0.9801, 0.6715], ["O", 0.5202, 0.5332, 0.6732], ["O", 0.422, 0.0621, 0.7784], ["Ti", 0.9766, 0.9959, 0.9226], ["O", 0.1096, 0.2467, 0.8441], ["O", 0.5143, 0.9899, 0.9616], ["O", 0.7174, 0.085, 0.7836], ["O", 0.1203, 0.8979, 0.779], ["O", 0.6283, 0.6977, 0.8553], ["Ti", 0.1677, 0.146, 0.6919], ["O", 0.7062, 0.5132, 0.7271], ["Ti", 0.6649, 0.6664, 0.811], ["O", 0.7982, 0.6565, 0.9625], ["O", 0.464, 0.0124, 0.843], ["O", 0.5793, 0.5225, 0.9068], ["O", 0.3734, 0.3952, 0.8613], ["Sm", 0.9785, 0.7081, 0.8842], ["O", 0.8275, 0.6489, 0.6719], ["O", 0.5692, 0.7845, 0.9093], ["O", 0.7961, 0.2627, 0.8996], ["Sm", 0.9657, 0.6601, 0.7534], ["O", 0.3225, 0.1687, 0.6702], ["Sm", 0.3248, 0.3539, 0.9272], ["O", 0.8271, 0.1847, 0.9608], ["O", 0.6751, 0.8612, 0.6707], ["O", 0.3306, 0.1691, 0.8956], ["O", 0.784, 0.9811, 0.7264], ["O", 0.2671, 0.1162, 0.8333], ["Ti", 0.7654, 0.8713, 0.8768], ["O", 0.6663, 0.8302, 0.9627], ["O", 0.0937, 0.1811, 0.9035], ["O", 0.5862, 0.3094, 0.8694], ["Ti", 0.5663, 0.4768, 0.8653], ["O", 0.8244, 0.1627, 0.6732], ["O", 0.1686, 0.3106, 0.6695], ["Ti", 0.1413, 0.649, 0.8244], ["O", 0.4216, 0.3491, 0.7493], ["O", 0.1977, 0.8346, 0.671], ["Sm", 0.0386, 0.3779, 0.8753], ["O", 0.9778, 0.5011, 0.6685], ["O", 0.309, 0.6563, 0.6713], ["Sm", 0.971, 0.0027, 0.7586], ["O", 0.5904, 0.6427, 0.7635], ["O", 0.2865, 0.4608, 0.7935], ["O", 0.1708, 0.3289, 0.9634], ["O", 0.54, 0.0146, 0.9019], ["O", 0.9777, 0.5273, 0.9127], ["O", 0.2156, 0.4958, 0.9103], ["Ti", 0.3066, 0.9715, 0.8206], ["O", 0.2001, 0.0524, 0.7259], ["O", 0.6797, 0.3478, 0.7812], ["O", 0.0055, 0.4873, 0.9645]]}, "definitions": "The barrier for holes is the channel's valence edge less the insulator's, and that for electrons is the insulator's conduction edge less the channel's. By our own rule, the glass's valence edge passes over one filled level for every 20 anions, which in oxides usually puts it 0.2 to 0.7 eV under the highest, and with nitrogen can put it further. Its conduction edge passes over up to as many empty levels that are spread over fewer than ten atoms.", "run_times": ["r²SCAN and HSE06 on the channel's crystal in our DFT code (8 atoms): 8 s on 16 vCPUs (Intel Xeon).", "melt, quench and vibrations of the glass with PET-MAD, 6 runs (97 atoms): 1,504 to 2,739 s each on 4 vCPUs (AMD EPYC).", "r²SCAN relaxation of the glass in our DFT code, 6 runs (97 atoms): 153 to 1,210 s each on 16 vCPUs (Intel Xeon).", "levels of the glass in our DFT code, once with HSE06 and twice with dielectric-dependent PBE0, 6 runs (97 atoms): 255 to 591 s each on 16 vCPUs (Intel Xeon).", "melt and quench of the insulator on the channel with PET-MAD, 10 runs (274 atoms): 869 to 2,784 s each on 16 vCPUs (AMD EPYC, Intel Xeon).", "r²SCAN relaxation of the stack in our DFT code, 10 runs (370 atoms): 229 to 608 s each on 16 vCPUs (Intel Xeon)."]}